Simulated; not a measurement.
{"formula": "VCo2Ni", "space_group": "R-3m", "property": "phonon spectrum", "method": {"name": "harmonic phonons by finite displacements in r²SCAN", "program": "The DFT code for the forces and phonopy 4.13 for the interpolation, with our own scripts for the force constants and sums", "known_error": "In our tests on crystals that r²SCAN makes magnetic metals, the highest optical frequency at Γ, without any longitudinal shift, was typically 4% from the measured one and at worst 19% (12 crystals), but it gave a stable ferromagnet (hcp Co) a large imaginary mode in two programs."}, "notes": ["The force constants are from frozen waves at 8 distinct wavevectors, on a superlattice that is at least 16 Å across.", "The electrons are smeared by 0.15 eV, which weakens any anomaly that comes from the Fermi surface.", "The sums over the modes are given whether or not the crystal survives to each temperature, and leave out anharmonicity, thermal expansion, the electrons' part and the spins' part.", "The forces are those of its calculated ferrimagnetic order at 0 K.", "The k-points can move a metal's low modes far: in our tests a denser mesh raised one by half in one metal, and made a large imaginary one real in another.", "The spectrum is that of this magnetic state, and weak moments that the real metal lacks could hide an instability.", "An instability that the Fermi surface causes between the calculated wavevectors could be missed, as could a weak one to a uniform strain.", "The Debye temperature is that of a Debye spectrum with the same mean frequency, and can lie far from the usual one, which rests on the sound waves.", "The dispersion's lines are in the reciprocal axes of the conventional cell, and run from Γ up to the wave that doubles the primitive cell. A point with * is interpolated, which is least sure for the lowest branches, and can make a real mode imaginary.", "Wavevectors q are in the reciprocal axes of the conventional cell.", "The remaining notes are on the crystal's structure and ground state.", "r²SCAN puts the magnetic metals Cr, Fe and Co too low in energy beside many of their compounds, so one that has been made can seem unstable, most of all where that element is among its competing phases.", "r²SCAN can give a metal moments that are too large, or that the real one lacks, and can choose the wrong order."], "structure": {"cell": {"a": 4.981, "c": 18.209}, "sites": [["V", "3a", 0, 0, 0], ["V", "6c", 0, 0, 0.2159], ["Co", "18h", 0.1628, 0.8372, 0.5559], ["Ni", "9e", 0.5, 0, 0]], "relaxed_in": "r²SCAN", "starting_structure": "a calculated one from the Materials Project"}, "values": {"has_imaginary_modes": false, "highest_frequency_cm-1": 321, "optical_frequencies_at_gamma_cm-1": [135, 135, 165, 165, 170, 170, 173, 177, 180, 183, 183, 187, 187, 212, 212, 212, 227, 229, 231, 231, 250, 250, 257, 274, 283, 283, 285, 285, 292, 292, 292, 301, 319], "frequencies_at_zone_boundary_cm-1": {"q = (0, 0, 3/2)": [88, 88, 89, 89, 153, 153, 154, 155, 168, 168, 173, 175, 192, 192, 199, 199, 211, 216, 223, 223, 225, 230, 230, 243, 243, 248, 270, 277, 277, 281, 281, 298, 298, 304, 312, 318], "q = (1/2, 0, 1/2)": [126, 130, 132, 141, 157, 169, 180, 181, 190, 195, 201, 202, 204, 210, 212, 216, 220, 225, 230, 235, 237, 240, 252, 253, 264, 265, 268, 270, 272, 276, 276, 281, 289, 289, 295, 307], "q = (0, 1/2, 1)": [130, 131, 134, 140, 170, 177, 177, 179, 188, 191, 196, 208, 210, 211, 213, 217, 220, 228, 231, 233, 235, 239, 247, 250, 256, 259, 264, 266, 278, 278, 278, 285, 286, 295, 300, 302]}, "dispersion_cm-1": {"(ζ, 0, 0)": {"ζ = 0": [0, 0, 0, 135, 135, 165, 165, 170, 170, 173, 177, 180, 183, 183, 187, 187, 212, 212, 212, 227, 229, 231, 231, 250, 250, 257, 274, 283, 283, 285, 285, 292, 292, 292, 301, 319], "ζ = 3/4": [97, 106, 126, 146, 153, 156, 163, 170, 177, 183, 184, 186, 195, 201, 202, 211, 215, 216, 225, 227, 234, 237, 237, 246, 253, 259, 265, 273, 273, 279, 289, 291, 296, 302, 303, 314], "ζ = 3/2": [130, 131, 134, 140, 170, 177, 177, 179, 188, 191, 196, 208, 210, 211, 213, 217, 220, 228, 231, 233, 235, 239, 247, 250, 256, 259, 264, 266, 278, 278, 278, 285, 286, 295, 300, 302]}, "(ζ, ζ, 0)": {"ζ = 0": [0, 0, 0, 135, 135, 165, 165, 170, 170, 173, 177, 180, 183, 183, 187, 187, 212, 212, 212, 227, 229, 231, 231, 250, 250, 257, 274, 283, 283, 285, 285, 292, 292, 292, 301, 319], "ζ = 1/3*": [134, 148, 150, 154, 163, 166, 172, 177, 193, 196, 198, 205, 210, 213, 215, 219, 219, 227, 235, 238, 241, 242, 252, 254, 260, 263, 263, 267, 274, 278, 280, 283, 290, 293, 295, 300], "ζ = 1/2": [130, 131, 134, 140, 170, 177, 177, 179, 188, 191, 196, 208, 210, 211, 213, 217, 220, 228, 231, 233, 235, 239, 247, 250, 256, 259, 264, 266, 278, 278, 278, 285, 286, 295, 300, 302]}, "(0, 0, ζ)": {"ζ = 0": [0, 0, 0, 135, 135, 165, 165, 170, 170, 173, 177, 180, 183, 183, 187, 187, 212, 212, 212, 227, 229, 231, 231, 250, 250, 257, 274, 283, 283, 285, 285, 292, 292, 292, 301, 319], "ζ = 3/4*": [47, 47, 91, 120, 120, 159, 159, 162, 165, 166, 166, 190, 190, 194, 194, 197, 213, 213, 213, 224, 232, 232, 237, 244, 252, 252, 272, 273, 273, 287, 287, 296, 296, 298, 301, 321], "ζ = 3/2": [88, 88, 89, 89, 153, 153, 154, 155, 168, 168, 173, 175, 192, 192, 199, 199, 211, 216, 223, 223, 225, 230, 230, 243, 243, 248, 270, 277, 277, 281, 281, 298, 298, 304, 312, 318]}}, "density_of_states": {"bin_width_cm-1": 20, "percent_of_modes": [0, 0, 0, 1, 1, 2, 3, 6, 10, 11, 13, 12, 11, 12, 13, 4, 0]}, "mean_frequency_cm-1": 222, "mean_frequency_by_element_cm-1": {"V": 225, "Co": 227, "Ni": 209}, "debye_temperature_of_the_mean_frequency_K": 425, "widest_gap_cm-1": 0, "zero_point_energy_meV_per_atom": 41.2, "vibrational_free_energy_meV_per_atom": {"50 K": 41, "100 K": 40, "200 K": 28, "298 K": 6, "600 K": -102, "1000 K": -304}, "vibrational_entropy_J_per_K_mol_atoms": {"50 K": 0.8, "100 K": 5.5, "200 K": 16.8, "298 K": 25.4, "600 K": 41.9, "1000 K": 54.5}, "isochoric_heat_capacity_J_per_K_mol_atoms": {"50 K": 2.7, "100 K": 11.6, "200 K": 20.1, "298 K": 22.6, "600 K": 24.3, "1000 K": 24.7}, "isochoric_specific_heat_at_298_K_J_per_g_K": 0.397, "mean_on_site_force_constant_N_per_m": {"V": 160, "Co": 189, "Ni": 161}, "rms_displacement_along_one_axis_at_298_K_Å": {"V": 0.063, "Co": 0.06, "Ni": 0.064}, "rms_displacement_along_one_axis_at_0_K_Å": {"V": 0.04, "Co": 0.037, "Ni": 0.039}, "rms_displacement_by_axis_at_298_K_Å": {"V": {"c": 0.065, "perpendicular to c": 0.062}, "Co": {"c": 0.06, "perpendicular to c": 0.059}, "Ni": {"c": 0.064, "perpendicular to c": 0.064}}}, "ground_state": {"method": "r²SCAN", "program": "dft", "energy_above_hull_meV_per_atom": 14, "magnetic_order": "ferrimagnetic"}, "notes_on_the_results": {"notes": ["The zone's boundary is listed only where a wave doubles the cell. The softest mode there has 61% of its kinetic energy on Ni, 20% on Co and 19% on V, and moves the atoms mostly perpendicular to c.", "The spectrum has no gap wider than 6 cm⁻¹."]}, "run_times": {"this_property": ["r²SCAN single point, 83 runs (spin-polarised): from 25 s (12 atoms, 864 k-points) to 24 min (48 atoms, 216 k-points) on 16 vCPUs, summing to 17 h.", "phonopy, phonon spectrum and thermal properties from given force constants (12 atoms): 2 s on 4 vCPUs (AMD EPYC).", "phonopy, phonon density of states from given force constants (12 atoms): 2 s on 4 vCPUs (AMD EPYC).", "phonopy, phonon dispersion from given force constants (12 atoms): 2 s on 4 vCPUs (AMD EPYC).", "Together these used 268 vCPU-hours."]}}